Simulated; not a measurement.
{"formula": "MgZn3Al2", "space_group": "C2/c", "property": "Bader charges", "method": {"name": "r²SCAN, with Bader's analysis of the density", "program": "our DFT code", "known_error": "In our tests on over 100 crystals, our DFT code's and VASP's mean charges of an element differed by 0.01 e in the median, and by about 0.3 e at most, in perchlorates, where our DFT code's match a calculation with all the electrons."}, "notes": ["Sites are numbered by element in the order of the structure's list, and are given only where an element's atoms differ by 0.05 e or more.", "A Bader charge is not an oxidation state: in a salt it's usually smaller, and in an alloy it also counts how the atoms share the space.", "Our own script averages the atoms' charges, and gives any maximum of the density on a bond between two like atoms of a non-metal or metalloid to those atoms.", "Electrons between the atoms, as in an electride, count as an atom's unless the density has a maximum there."], "structure": {"cell": {"a": 4.903, "b": 8.572, "c": 9.326, "beta": 100.05}, "sites": [["Mg", "4e", 0, 0.5723, 0.25], ["Zn", "4e", 0, 0.9081, 0.25], ["Zn", "8f", 0.2373, 0.0857, 0.4972], ["Al", "4c", 0.25, 0.25, 0], ["Al", "4e", 0, 0.2432, 0.25]], "relaxed_in": "r²SCAN", "starting_structure": "a calculated one from the Alexandria database"}, "values": {"mean_charges_e": {"Mg": 1.55, "Zn": -0.55, "Al": 0.05}, "charges_of_unlike_sites_e": {"Zn1": -0.62, "Zn2": -0.51, "Al1": 0.11, "Al2": -0.02}, "mean_basin_volumes_Å3": {"Mg": 5.9, "Zn": 18.5, "Al": 17.5}}, "ground_state": {"method": "r²SCAN", "program": "our DFT code", "energy_above_hull_meV_per_atom": 117, "magnetic_order": "none"}, "run_times": {"this_property": ["Our DFT code, r²SCAN single point with Bader charges (12 atoms, 500 k-points): 13 s on 16 vCPUs (AMD EPYC)."]}}